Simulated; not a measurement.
{"formula": "Mg2Si", "space_group": "Fm-3m", "property": "relaxed structure and ground state", "method": {"name": "r²SCAN", "program": "ABINIT 10.8.3", "in_general": "The crystal is relaxed with density functional theory in ABINIT, a plane-wave PAW code, using r²SCAN, a meta-GGA functional, with spin. DFT starts from a learned potential's guess (PET-MAD or PET-OMat) where that lies near the starting structure, and from the starting structure too where the guess goes far. A few collinear magnetic orders are tried wherever a moment survives, and the relaxation keeps the starting symmetry unless such an order lowers it. All this is at 0 K, for perfectly ordered crystals, without zero-point energy, spin–orbit coupling, a Hubbard U or long-range dispersion forces. ABINIT's PAW files are the JTH set, which was made with PBE."}, "values": {"volume_Å3_per_atom": 21.25, "density_g_per_cm3": 2.0, "formation_energy_eV_per_atom": -0.2, "band_gap_eV": 0.45, "least_direct_gap_eV": 2.48, "magnetic_order": "none"}, "structure": {"cell": {"a": 6.341}, "sites": [["Mg", "8c", 0.25, 0.25, 0.25], ["Si", "4a", 0, 0, 0]], "relaxed_in": "r²SCAN", "starting_structure": "a measured one from the Crystallography Open Database", "before_relaxation": {"space_group": "Fm-3m", "cell": {"a": 6.35}, "sites": [["Mg", "8c", 0.25, 0.25, 0.25], ["Si", "4a", 0, 0, 0]]}}, "measured": ["Measured at an unlisted temperature: a = 6.350 Å (Zeitschrift für Metallkunde 66, 605, 1975; COD 1537740). The relaxed volume is 0.4% smaller."], "notes_on_the_results": {"notes": ["Relaxed Mg₂Si: space group Fm-3m, 3 atoms in the primitive cell, 21.25 Å³ per atom, 2.00 g/cm³", "Neighbours: Mg has 4 Si at 2.75 Å and 6 Mg at 3.17 Å. Si has 8 Mg at 2.75 Å [cube].", "Formation energy: −0.200 eV per atom, from hcp Mg (space group P6_3/mmc) and Si (space group Fd-3m).", "Magnetism: no moments survive from a start with parallel spins.", "Band gap (r²SCAN): 0.45 eV, indirect, from Γ to X. The least direct gap is 2.48 eV, at X."]}, "run_times": {"this_calculation": ["ABINIT, r²SCAN single point, 2 runs (3 atoms): 39 s (4×4×4 k-mesh, spin-polarised, light settings) and 69 s (7×7×7 k-mesh) on 16 vCPUs (AMD EPYC).", "The learned potential PET-OMat, finite-difference Hessian to precondition DFT's relaxation (3 atoms): 11 s on 4 vCPUs (AMD EPYC).", "ABINIT, r²SCAN relaxation (3 atoms, 6×6×6 k-mesh, 3 steps): 2.2 min on 16 vCPUs (AMD EPYC).", "ABINIT, r²SCAN single point with band energies (3 atoms, 7×7×7 k-mesh, bands at 122 k-points): 61 s on 16 vCPUs (AMD EPYC).", "Together these used 82 vCPU-minutes."]}}